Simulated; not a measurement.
{"formula": "Na3AcPu2S6", "space_group": "C2/m", "property": "refractive index and optical absorption", "method": {"name": "r²SCAN by independent particles, moved to HSE06's gap, without excitons, local fields, phonons or spin–orbit coupling", "program": "dft", "known_error": "We have no test on magnets, and in our tests on 54 other crystals with direct gaps over 1.2 eV, it missed the refractive index measured below the gap by 3% on average."}, "notes": ["Spin–orbit coupling, which is left out, splits a partly filled f shell, and may change the gap and this spectrum markedly.", "The onsets share the error of HSE06's gap. We have no test on such magnets, and in our tests on four magnetic dioxides of actinides HSE06 missed the measured gap by 0.3 eV on average.", "The remaining notes are on the crystal's structure and ground state.", "A partly filled 5f shell has several states in r²SCAN, and a calculation can end in one that is up to 0.1 eV per atom above the lowest, with another gap and another ranking of the magnetic orders.", "r²SCAN puts the filled 5f levels of plutonium too high and the empty ones too low, so the real gap may be much wider than r²SCAN's.", "With spin–orbit coupling a gap in r²SCAN is usually too narrow, so it needn't be nearer the real one than the gap without.", "r²SCAN can choose the wrong magnetic order, or give one to a crystal that really has none."], "caution": "Some of these results are doubtful; see the notes after them.", "values": {"refractive_index_at_long_wavelengths": 2.14, "electronic_permittivity": 4.6, "refractive_index_at_589_nm": 2.23, "refractive_index_at_589_nm_by_polarisation": {"perpendicular to the ab plane": 2.09, "at 27° from b": 2.29, "at 27° from a": 2.32}, "birefringence_at_long_wavelengths": 0.179, "birefringence_at_589_nm": 0.231, "abbe_number": 14, "onset_of_direct_absorption_at_1_per_μm_eV": 2.81, "onset_above_band_gap_eV": 0.05, "onset_of_direct_absorption_at_10_per_μm_eV": 3.54, "direct_absorption_at_589_nm_per_μm": 0, "efficiency_of_an_ideal_solar_cell_0.5_μm_thick_by_direct_absorption_percent": 6.5}, "structure": {"cell": {"a": 7.251, "b": 12.562, "c": 7.048, "beta": 110.12}, "sites": [["Na", "2a", 0, 0, 0], ["Na", "4g", 0, 0.3317, 0], ["Ac", "2d", 0, 0.5, 0.5], ["Pu", "4h", 0, 0.1667, 0.5], ["S", "4i", 0.2309, 0, 0.7368], ["S", "8j", 0.2479, 0.1742, 0.2665]], "relaxed_in": "r²SCAN", "starting_structure": "a calculated one from the Alexandria database"}, "ground_state": {"method": "r²SCAN", "program": "dft", "energy_above_hull_meV_per_atom": 10, "magnetic_order": "antiferromagnetic"}, "notes_on_the_results": {"notes": ["Every transition is moved up by 1.86 eV, which makes the least direct gap 2.80 eV, as in HSE06. The band gap in HSE06 is 2.76 eV, and without phonons nothing is absorbed between the two.", "The transition across r²SCAN's least direct gap is forbidden or nearly so: its Kane energy 2|p|²/m is under 0.01 eV. No transition at that point up to 3.0 eV higher has a mean Kane energy of 1 eV.", "Some polarisation reaches 1 per μm at 2.80 eV, and at 2.96 eV all of them do, a spread of 0.16 eV. The first polarisation lies at 8° from b and the last perpendicular to the ab plane, 83° apart.", "Up to 10 eV, the mean ε₂, smoothed by 0.1 eV, has peaks of 0.63 at 3.1 eV, 2.7 at 4.9 eV and 6.8 at 9.6 eV.", "Sunlight (AM1.5G) offers 3.5 mA/cm² above the band gap of 2.76 eV, of which a film 500 nm thick on a mirror, with no reflection at its front, absorbs 2.9. With only the radiative loss of a perfect absorber with that gap, a film's efficiency would be 6.5%. That is as uncertain as the absorption near the edge.", "The shift exceeds the gap that it corrects, so the strength of the absorption near the edge is uncertain. Where that absorption is strong, the index is uncertain too, even at long wavelengths. In a magnet one shift for all transitions is crude, and those within an ion's own shell, which colour many such crystals, are missing. Its magnetic order, with its orbitals, has less symmetry than the given structure, and so adds to any difference between polarisations. Domains, or warmth, would average that part out. With Pu, spin–orbit coupling could lower the edge by anything from almost nothing to about 1.2 eV, and no value from this spectrum is corrected for that. If p, d or f levels of Pu form a band edge, spin–orbit coupling mixes them, which can brighten a weak or forbidden transition, though not one that parity forbids, and can shrink the spread between polarisations. r²SCAN misplaces the f levels of Pu, so the transitions from or to them are unreliable.", "The remaining notes are on the crystal's structure and ground state.", "The ground state's moments on plutonium are the spins alone, without the orbital moments that spin–orbit coupling brings. The real moments on plutonium, and their order, may be quite different, or they may vanish.", "In its magnetic order, a distortion shifts atoms by up to 0.02 Å, which is averaged out in the structure that is given.", "The ground state's band edges weren't searched for again with spin–orbit coupling, so its gap with that may be too wide."]}, "run_times": {"this_property": ["HSE06 single point with band energies, with its SCF unconverged, 2 runs (48 atoms, 6 k-points, bands at 3 k-points, spin-polarised): 9.3 to 14 min each on 32 vCPUs (Intel Xeon).", "PBEsol+U single point, 2 runs (48 atoms, 4 k-points, spin-polarised): 14 s to 2.5 min each on 16 vCPUs (AMD EPYC).", "PBEsol+U search for the lowest filling of the orbitals (48 atoms, 4 k-points, spin-polarised, light settings): 5.5 min on 16 vCPUs (AMD EPYC).", "HSE06 single point with band energies (48 atoms, 6 k-points, bands at 3 k-points, spin-polarised): 7.0 h on 32 vCPUs (Intel Xeon).", "r²SCAN single point with independent-particle optics, with its SCF unconverged, 2 runs (48 atoms, 48 k-points, spin-polarised): 29 min (1 k-point for the optics, 215 empty bands) and 1.9 h (362 empty bands) on 16 vCPUs.", "r²SCAN single point with independent-particle optics (48 atoms, 48 k-points, 362 empty bands, k·p interpolation between the k-points, spin-polarised): 4.6 h on 32 vCPUs (Intel Xeon).", "r²SCAN single point with independent-particle optics (48 atoms, 48 k-points, 1 k-point for the optics, 215 empty bands, spin-polarised): 34 min on 16 vCPUs (AMD EPYC).", "Together these used 434 vCPU-hours."]}}